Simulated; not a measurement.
{"formula": "ZrTiCuZn", "space_group": "Pma2", "property": "Bader charges", "method": {"name": "r²SCAN, with Bader's analysis of the density", "program": "our DFT code", "known_error": "In our tests on over 100 crystals, our DFT code's and VASP's mean charges of an element differed by 0.01 e in the median, and by about 0.3 e at most, in perchlorates, where our DFT code's match a calculation with all the electrons."}, "notes": ["A Bader charge is not an oxidation state: in a salt it's usually smaller, and in an alloy it also counts how the atoms share the space.", "Our own script averages the atoms' charges, and gives any maximum of the density on a bond between two like atoms of a non-metal or metalloid to those atoms.", "Electrons between the atoms, as in an electride, count as an atom's unless the density has a maximum there.", "The remaining notes are on the crystal's structure and ground state.", "r²SCAN can give a metal moments that are too large, or that the real one lacks, and can choose the wrong order."], "caution": "The crystal's structure or ground state is in some doubt; see the notes after the results.", "values": {"mean_charges_e": {"Zr": 1.16, "Ti": 1.17, "Cu": -1.26, "Zn": -1.07}, "mean_basin_volumes_Å3": {"Zr": 16.4, "Ti": 11.6, "Cu": 18.2, "Zn": 19.1}}, "structure": {"cell": {"a": 4.451, "b": 4.571, "c": 6.425}, "sites": [["Zr", "2c", 0.25, 0.2374, 0], ["Ti", "2c", 0.25, 0.2142, 0.4804], ["Cu", "2c", 0.25, 0.6958, 0.277], ["Zn", "2c", 0.25, 0.7158, 0.7146]], "relaxed_in": "r²SCAN", "starting_structure": "a calculated one from the Alexandria database"}, "ground_state": {"method": "r²SCAN", "program": "our DFT code", "energy_above_hull_meV_per_atom": 55, "magnetic_order": "ferromagnetic", "kind_of_order_is_decided_in_this_method": false}, "notes_on_the_results": {"notes": ["The remaining notes are on the crystal's structure and ground state.", "The crystal's relaxation began in space group P4mm with 4 atoms in the primitive cell, and didn't keep that symmetry.", "The magnetic order is undecided, since the lowest states are too close to rank with confidence."]}, "run_times": {"this_property": ["Our DFT code, r²SCAN single point with Bader charges (16 atoms, 1,152 k-points, spin-polarised): 4.6 min on 16 vCPUs (AMD EPYC)."]}}